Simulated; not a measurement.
{"material": "amorphous Ge₇Te₅₄S₃₉", "family": "infrared chalcogenide glasses", "design": {"base": "Te", "second": "Ge", "second_percent": 7, "third": "S", "third_percent": 39, "fourth": null, "fourth_percent": 0}, "nominal_atomic_percent": {"Ge": 7.0, "S": 39.0, "Te": 54.0}, "method": "One cell of this glass. A learned potential (a NEP) made a melt of about 100 atoms at 1400 K. The DFT code then cooled it on r²SCAN+rVV10's own forces, from 1200 to 300 K at 14 K/ps under 0.3 GPa, at Γ, with large-core PAW datasets, a cutoff of 300 eV, a smearing of 0.15 eV, steps of 7 fs and a loose convergence of the electrons. It then relaxed the atoms and the volume at 0 K, with its usual datasets. One cell's values scatter about the glass's. The load was chosen to bring six trial glasses near their measured densities when a learned potential cooled them. So fast a quench leaves more disorder than a real glass has, and the composition may really crystallise or unmix. The DFT code calculated the cells in r²SCAN+rVV10 at Γ, without spin. A cell counts as relaxed if no force is over 0.15 eV/Å. A learned potential proposes how the ions follow a strain or a field, and directions in which it slides are pinned. That can leave one cell's modulus a fifth too high. The moduli are Voigt's averages, an upper bound. Neighbours are counted within 0.4 Å of the sum of their covalent radii but not across four-membered rings, and their means are over the atoms. The mean bond length averages each kind of bond's median. The formation energy is from the elements' crystals, in the same build and at the same cutoff but on their own k-meshes, with no correction. The electrons' responses are plain r²SCAN's. ε∞ and the Born charges are by perturbation theory, on a shifted 2×2×2 mesh. The spectrum is the DFT code's, of independent electrons on a 2×2×2 mesh, with the empty bands raised by HSE06's shift. Tauc's line is fitted where α is 100,000 to 400,000 per cm. The index is at 1550 nm, from that spectrum alone. The index leaves out the defects' absorption, below the Tauc gap or under 0.25 eV in r²SCAN. From that cut up to the foot of the range of Tauc's fit, or to 0.2 eV above the cut if that is higher, ε₂ is capped by a curve of Tauc's form, (1 − cut/E)², which is scaled to meet the spectrum there, so that ε₂ falls to zero with no step. That shape is a choice. The cut, and the share of ε₂ that the cap keeps, are the whole glass's. A nearly gapless cell's index can be a fifth from the others'. In plain r²SCAN this cell's gap is 0.76 eV at Γ, but 0.45 eV on the spectrum's mesh, so a gap at Γ overstates its band gap.", "check_against_measurements": "None of these values has been checked against measurements.", "atoms_in_the_cell": {"Ge": 7, "S": 39, "Te": 54}, "density_g_per_cm3": 4.43, "youngs_modulus_gpa": null, "mean_coordination": 2.36, "mean_bond_length_angstrom": 2.549, "formation_energy_ev_per_atom": 0.047, "static_dielectric_constant": 21.521, "refractive_index": 3.523, "tauc_gap_ev": 0.869, "bulk_modulus_gpa": null, "shear_modulus_gpa": null, "electronic_dielectric_constant": 11.602, "hse06_gap_between_levels_at_gamma_ev": 1.067, "failures": [], "structure_relaxed_by_dft": {"cubic_cell_side_angstrom": 14.8, "positions_angstrom": {"Ge": [[13.413, 4.993, 3.301], [2.542, 1.41, 3.809], [6.76, 8.809, 0.582], [13.528, 11.283, 14.307], [11.131, 5.612, 9.462], [4.264, 1.957, 6.062], [11.034, 2.747, 2.705]], "S": [[10.574, 13.464, 11.004], [2.229, 2.773, 5.578], [12.127, 7.596, 9.183], [9.835, 7.799, 11.505], [12.98, 6.742, 1.97], [5.785, 3.363, 5.14], [8.598, 10.131, 0.281], [10.273, 4.942, 7.492], [8.877, 3.21, 2.196], [1.618, 7.865, 3.167], [4.525, 1.568, 8.215], [12.856, 11.998, 3.809], [1.782, 6.015, 4.01], [5.435, 12.837, 7.322], [5.662, 8.686, 13.431], [10.932, 8.009, 13.204], [7.309, 6.813, 1.296], [7.611, 2.682, 8.301], [8.581, 10.689, 13.143], [3.693, 6.44, 1.15], [8.959, 1.816, 13.672], [8.542, 13.225, 10.862], [9.625, 5.758, 11.134], [0.013, 5.511, 4.981], [7.294, 13.162, 2.258], [12.07, 10.111, 0.799], [0.686, 10.59, 0.467], [11.741, 9.947, 6.352], [12.517, 2.967, 1.009], [13.369, 6.896, 7.704], [4.14, 0.138, 4.75], [10.981, 1.703, 13.229], [1.646, 12.774, 3.733], [14.251, 3.267, 2.097], [5.536, 13.956, 1.626], [3.411, 2.749, 2.211], [11.602, 4.198, 4.311], [13.392, 10.689, 12.217], [14.006, 10.411, 3.576]], "Te": [[2.168, 10.572, 13.387], [5.219, 12.19, 9.66], [5.497, 1.257, 13.67], [10.57, 6.836, 1.677], [1.268, 4.804, 13.227], [13.303, 2.669, 7.432], [13.358, 8.148, 12.691], [1.339, 6.992, 0.661], [2.232, 12.392, 9.748], [12.606, 13.726, 14.671], [7.611, 12.983, 13.059], [4.861, 7.543, 6.364], [8.679, 3.984, 14.74], [11.105, 1.055, 10.851], [5.73, 2.631, 2.835], [0.451, 14.787, 3.219], [5.035, 9.091, 9.704], [7.78, 12.638, 6.826], [8.089, 2.375, 10.679], [13.063, 3.894, 10.102], [12.796, 11.146, 8.168], [3.764, 14.267, 12.503], [11.102, 11.956, 1.919], [7.924, 9.828, 6.592], [8.42, 6.745, 5.053], [14.307, 13.935, 9.92], [4.437, 12.1, 0.258], [10.942, 0.345, 3.654], [1.875, 3.086, 10.482], [5.971, 6.908, 3.732], [0.942, 8.907, 7.209], [1.586, 14.309, 14.167], [6.314, 6.467, 12.83], [6.587, 11.582, 3.975], [4.946, 10.006, 2.168], [11.418, 0.7, 7.588], [1.894, 12.74, 6.181], [0.698, 5.099, 8.879], [3.611, 5.424, 7.608], [9.406, 1.29, 5.749], [3.135, 9.966, 5.991], [4.501, 4.872, 14.333], [1.683, 9.614, 9.964], [13.305, 8.515, 5.231], [13.297, 5.057, 12.983], [14.219, 0.304, 12.586], [4.809, 6.202, 10.139], [5.533, 3.159, 11.628], [13.975, 13.241, 6.869], [7.812, 9.108, 9.228], [7.909, 5.045, 7.927], [1.925, 7.781, 12.651], [9.796, 8.637, 3.568], [2.242, 0.818, 8.826]]}}, "notes_on_the_results": {"why_null": "Values of youngs_modulus_gpa, bulk_modulus_gpa and shear_modulus_gpa that aren't known to be sound are left out."}, "run_times": ["melt and quench on a learned NEP in LAMMPS, and an anneal on PET-MAD-S 1.6, of which only 4 hot melts are used here, 6 runs (100 atoms): 937 to 1,115 s each on 4 vCPUs (AMD EPYC).", "r²SCAN+rVV10 dynamics in the DFT code, for one of a quench's four stages, 16 runs (100 atoms): 235 to 479 s each on one H100.", "r²SCAN+rVV10 relaxation, 4 runs (100 atoms): 156 to 646 s each on 8 vCPUs (Intel Xeon).", "r²SCAN optical spectrum and HSE06 levels in the DFT code, 4 runs (100 atoms): 94 to 105 s each on 16 vCPUs (AMD EPYC).", "r²SCAN+rVV10 elastic constants in the DFT code, with the ions' moves proposed by the learned potential PET-MAD-S 1.6, 4 runs (100 atoms): 285 to 319 s each on 16 vCPUs (AMD EPYC, Intel Xeon).", "r²SCAN response to a field in the DFT code, 3 runs (100 atoms): 19 to 29 s each on one H100.", "r²SCAN+rVV10 force constants in the DFT code, along moves proposed by the learned potential PET-MAD-S 1.6, 3 runs (100 atoms): 149 to 206 s each on 16 vCPUs (AMD EPYC, Intel Xeon)."]}